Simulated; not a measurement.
{"formula": "TiAuZn4", "space_group": "P6/mmm", "property": "orbital make-up of the electronic states", "method": {"name": "r²SCAN, with Löwdin's projections of the states", "program": "our DFT code", "known_error": "In our tests on 61 crystals, our DFT code and VASP agreed within 0.05 eV on a centre and 1 point on a share nine times in ten, but another choice of orbitals often changes a share by 10 to 60% of itself, and typically moves a centre by 0.1 eV, or by 0.3 for an early metal's d and 0.7 for a metal's p."}, "notes": ["Our DFT code projects the states on free atoms' orbitals, made orthogonal by Löwdin's method, and our own script averages over energy, so counts and shares are approximate.", "A shell's centre is the mean energy of the middle 80% of its filled states, over all its element's atoms, and its marks are the means around their 10% and 90% points. Its count includes its share of the bonds, so a formally empty shell has one too.", "In our tests against measurement (in arXiv:1505.05245 and arXiv:2007.11150), r²SCAN put the d states of Zn and Cd 1.6 to 3.2 eV too high.", "Energies are from the Fermi level, and states are counted down to −12 eV, or −17 for Ti 3d and Zn 3d. A shell may have gaps between its marks, so its centre is a mean and needn't be a level. Weight in a distant band can pull a mark far out, and the centre too.", "Densities of states are of both spins, and are converged to about 5%, except beside narrow peaks and in dips. Those at the Fermi level are averaged over about 0.1 eV, so beside a steep edge they take in its tail.", "The rest of the states lies in shells that aren't named, such as most elements' outer s, or in no orbital, as between the atoms. Most metals' empty p shells aren't projected on, so their neighbours' counts and shares take in part of that weight.", "These states are calculated without spin–orbit coupling, which would split Au 5d."], "caution": "The crystal's structure or ground state is in some doubt; see the notes after the results.", "values": {"filled_shells": {"Ti 3d": {"electrons_per_atom": 3.4, "centre_eV": -1.65, "lower_mark_eV": -5.6, "upper_mark_eV": -0.2}, "Au 5d": {"electrons_per_atom": 9.7, "centre_eV": -5.2, "lower_mark_eV": -6.8, "upper_mark_eV": -3.8}, "Zn 3d": {"electrons_per_atom": 10.0, "centre_eV": -7.81, "lower_mark_eV": -8.4, "upper_mark_eV": -7.1}}, "states_at_the_fermi_level_per_eV_per_atom": 0.42, "mean_states_per_eV_per_atom_in_ranges_from_the_fermi_level": {"−1.5 to 0 eV": 0.42, "−0.3 to 0 eV": 0.41, "0 to 0.3 eV": 0.44, "0 to 1.5 eV": 0.57}, "shares_at_the_fermi_level_percent": {"Ti 3d": 64, "Au 5d": 4, "Zn 3d": 1, "the rest": 30}, "states_at_the_fermi_level_per_eV_per_atom_of_its_element": {"Ti 3d": 1.62, "Au 5d": 0.11, "Zn 3d": 0.009}}, "structure": {"cell": {"a": 4.263, "c": 5.708}, "sites": [["Ti", "1a", 0, 0, 0], ["Au", "1b", 0, 0, 0.5], ["Zn", "4h", "1/3", "2/3", 0.2425]], "relaxed_in": "r²SCAN", "starting_structure": "a calculated one from the Alexandria database"}, "ground_state": {"method": "r²SCAN", "program": "our DFT code", "energy_above_hull_meV_per_atom": 30, "magnetic_order": "antiferromagnetic"}, "notes_on_the_results": {"notes": ["Within 1.5 eV of the Fermi level the density of states, per eV and atom and averaged over about 0.1 eV, is highest (0.83) at +1.20 eV. Within 1.5 eV of the Fermi level it is lowest (0.24) at −0.55 eV.", "The remaining notes are on the crystal's structure and ground state.", "Only some starts reach its moments, and DFT often gives such a metal moments that the real one lacks, so this one's may not be real."]}, "run_times": {"this_property": ["Our DFT code, r²SCAN single point with density of states (12 atoms, 240 k-points, 1,728-point k-mesh for the density of states, spin-polarised): 54 s on 16 vCPUs (AMD EPYC)."]}}